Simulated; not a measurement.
{"series": "The ions of ZrIₙ, in the gas", "what_changes": "the number of I ligands, n", "about": "These values are gathered from the members' own records, and the series may have further members that aren't given here. A pair of members is compared in the methods that have both. The methods disagree on it if two put it in opposite orders, each by more than any stated margin, and it's otherwise too close to tell if one is within that margin. Signs are counted likewise. A percentage is null where the mean size is within the margin. Agreement between methods doesn't show that they're right.", "quantities": [{"quantity": "the vertical ionisation energy, in eV", "methods_and_checks": ["Single points in PySCF, in a triple-zeta basis with diffuse functions (quadruple zeta for CCSD(T)), on ωB97X-D3(BJ) structures, with a shared spin–orbit shift and, unless the value is vertical, zero-point energy. A member may never have been made. The check that follows covers only the members that are marked as within it. On 24 measured vertical ionisation energies of transition metals' compounds (d⁰ and d¹⁰ halides and oxides, metallocenes and two carbonyls), ωB97M-V is off by a mean of 0.22 eV (2.3%), which passes the limit of 5% that was set beforehand, as do its trends."], "members": [{"member": "ZrI", "note": "It's within the check. The doublet of ZrI lies too close to its quartet to be sure of its spin.", "ωB97M-V": 6.49, "PBE0-D3(BJ)": 6.55, "r²SCAN-D4": 6.58, "B2GP-PLYP-D3(BJ)": 6.39, "CCSD(T)": 6.41}, {"member": "ZrI2", "note": "It's within the check.", "ωB97M-V": 7.3, "PBE0-D3(BJ)": 7.31, "r²SCAN-D4": 7.34, "B2GP-PLYP-D3(BJ)": 7.27, "CCSD(T)": 7.34}, {"member": "ZrI3", "note": "It's within the check.", "ωB97M-V": 7.63, "PBE0-D3(BJ)": 7.46, "r²SCAN-D4": 7.4, "B2GP-PLYP-D3(BJ)": 7.32, "CCSD(T)": 7.41}, {"member": "ZrI4", "note": "It's within the check.", "ωB97M-V": 9.55, "PBE0-D3(BJ)": 9.17, "r²SCAN-D4": 8.96, "B2GP-PLYP-D3(BJ)": 9.31, "CCSD(T)": 9.42}], "agreement": {"margin": 0.05, "all methods": {"on_each_member's_sign": {"agree": 4, "disagree": 0}, "on_each_pair's_order": {"agree": 5, "disagree": 0, "too_close_to_tell": 1}}, "PBE0-D3(BJ) against ωB97M-V": {"on_each_member's_sign": {"agree": 4, "disagree": 0}, "on_each_pair's_order": {"agree": 6, "disagree": 0}, "mean_difference": -0.12, "mean_absolute_difference_as_percent_of_the_mean_size": 2.0, "mean_absolute_difference_in_changes_between_members_as_percent_of_their_mean_size": 15.8}, "r²SCAN-D4 against ωB97M-V": {"on_each_member's_sign": {"agree": 4, "disagree": 0}, "on_each_pair's_order": {"agree": 6, "disagree": 0}, "mean_difference": -0.172, "mean_absolute_difference_as_percent_of_the_mean_size": 3.1, "mean_absolute_difference_in_changes_between_members_as_percent_of_their_mean_size": 24.3}, "B2GP-PLYP-D3(BJ) against ωB97M-V": {"on_each_member's_sign": {"agree": 4, "disagree": 0}, "on_each_pair's_order": {"agree": 5, "disagree": 0, "too_close_to_tell": 1}, "mean_difference": -0.17, "mean_absolute_difference_as_percent_of_the_mean_size": 2.2, "mean_absolute_difference_in_changes_between_members_as_percent_of_their_mean_size": 10.3}, "CCSD(T) against ωB97M-V": {"on_each_member's_sign": {"agree": 4, "disagree": 0}, "on_each_pair's_order": {"agree": 6, "disagree": 0}, "mean_difference": -0.0975, "mean_absolute_difference_as_percent_of_the_mean_size": 1.5, "mean_absolute_difference_in_changes_between_members_as_percent_of_their_mean_size": 8.7}}}, {"quantity": "the adiabatic ionisation energy, in eV", "methods_and_checks": ["Single points in PySCF, in a triple-zeta basis with diffuse functions (quadruple zeta for CCSD(T)), on ωB97X-D3(BJ) structures, with a shared spin–orbit shift and, unless the value is vertical, zero-point energy. A member may never have been made. Each ion has the lowest form that any start reached. Other isomers weren't searched for, and may lie lower. The check that follows covers only the members that are marked as within it. On 23 measured adiabatic ionisation energies of transition metals' compounds (small oxides, carbonyls, Cp compounds and three monofluorides), ωB97M-V is off by a mean of 0.22 eV (2.9%), which passes the limit of 5% that was set beforehand, as do its trends."], "members": [{"member": "ZrI", "note": "The doublet of ZrI lies too close to its quartet to be sure of its spin.", "ωB97M-V": 6.46, "PBE0-D3(BJ)": 6.51, "r²SCAN-D4": 6.55, "B2GP-PLYP-D3(BJ)": 6.35, "CCSD(T)": 6.37}, {"member": "ZrI2", "ωB97M-V": 7.07, "PBE0-D3(BJ)": 6.98, "r²SCAN-D4": 6.96, "B2GP-PLYP-D3(BJ)": 6.93, "CCSD(T)": 7.01}, {"member": "ZrI3", "ωB97M-V": 7.55, "PBE0-D3(BJ)": 7.35, "r²SCAN-D4": 7.34, "B2GP-PLYP-D3(BJ)": 7.23, "CCSD(T)": 7.38}, {"member": "ZrI4", "ωB97M-V": 9.3, "PBE0-D3(BJ)": 9.14, "r²SCAN-D4": 9.14, "B2GP-PLYP-D3(BJ)": 9.21, "CCSD(T)": 9.3}], "agreement": {"margin": 0.05, "all methods": {"on_each_member's_sign": {"agree": 4, "disagree": 0}, "on_each_pair's_order": {"agree": 6, "disagree": 0}}, "PBE0-D3(BJ) against ωB97M-V": {"on_each_member's_sign": {"agree": 4, "disagree": 0}, "on_each_pair's_order": {"agree": 6, "disagree": 0}, "mean_difference": -0.1, "mean_absolute_difference_as_percent_of_the_mean_size": 1.6, "mean_absolute_difference_in_changes_between_members_as_percent_of_their_mean_size": 9.1}, "r²SCAN-D4 against ωB97M-V": {"on_each_member's_sign": {"agree": 4, "disagree": 0}, "on_each_pair's_order": {"agree": 6, "disagree": 0}, "mean_difference": -0.0975, "mean_absolute_difference_as_percent_of_the_mean_size": 1.9, "mean_absolute_difference_in_changes_between_members_as_percent_of_their_mean_size": 10.6}, "B2GP-PLYP-D3(BJ) against ωB97M-V": {"on_each_member's_sign": {"agree": 4, "disagree": 0}, "on_each_pair's_order": {"agree": 6, "disagree": 0}, "mean_difference": -0.165, "mean_absolute_difference_as_percent_of_the_mean_size": 2.2, "mean_absolute_difference_in_changes_between_members_as_percent_of_their_mean_size": 8.0}, "CCSD(T) against ωB97M-V": {"on_each_member's_sign": {"agree": 4, "disagree": 0}, "on_each_pair's_order": {"agree": 6, "disagree": 0}, "mean_difference": -0.08, "mean_absolute_difference_as_percent_of_the_mean_size": 1.1, "mean_absolute_difference_in_changes_between_members_as_percent_of_their_mean_size": 6.0}}}, {"quantity": "the adiabatic electron affinity, in eV", "methods_and_checks": ["Single points in PySCF, in a triple-zeta basis with diffuse functions (quadruple zeta for CCSD(T)), on ωB97X-D3(BJ) structures, with a shared spin–orbit shift and, unless the value is vertical, zero-point energy. A member may never have been made. Each ion has the lowest form that any start reached. Other isomers weren't searched for, and may lie lower. The check that follows covers only the members that are marked as within it. On 36 measured adiabatic electron affinities of transition metals' compounds (mostly oxides and carbonyls, with only two halides), ωB97M-V is off by a mean of 0.20 eV (9.8%), which passes the limit of 12% that was set beforehand, as do its trends."], "members": [{"member": "ZrI", "note": "The doublet of ZrI lies too close to its quartet to be sure of its spin. In the reference determinant of B2GP-PLYP-D3(BJ), ZrI⁻ is a mixture of spins (⟨S²⟩ is 2.24, against 2.00 for a pure triplet), which makes B2GP-PLYP-D3(BJ) less sure.", "ωB97M-V": 1.26, "PBE0-D3(BJ)": 1.05, "r²SCAN-D4": 1.0, "B2GP-PLYP-D3(BJ)": 1.18, "CCSD(T)": 1.41}, {"member": "ZrI2", "note": "The methods disagree on the spin of ZrI2⁻: the quartet is lower in PBE0-D3(BJ) and r²SCAN-D4, by up to 0.13 eV. The relaxed ZrI2⁻ is taken as the doublet in every method.", "ωB97M-V": 1.75, "PBE0-D3(BJ)": 1.49, "r²SCAN-D4": 1.51, "B2GP-PLYP-D3(BJ)": 1.59, "CCSD(T)": 1.72}, {"member": "ZrI3", "note": "The singlet of ZrI3⁻ lies too close to its triplet to be sure of its spin.", "ωB97M-V": 1.91, "PBE0-D3(BJ)": 1.82, "r²SCAN-D4": 1.79, "B2GP-PLYP-D3(BJ)": 1.67, "CCSD(T)": 1.76}, {"member": "ZrI4", "ωB97M-V": 2.31, "PBE0-D3(BJ)": 2.1, "r²SCAN-D4": 2.01, "B2GP-PLYP-D3(BJ)": 1.89, "CCSD(T)": 2.05}], "agreement": {"margin": 0.05, "all methods": {"on_each_member's_sign": {"agree": 4, "disagree": 0}, "on_each_pair's_order": {"agree": 5, "disagree": 0, "too_close_to_tell": 1}}, "PBE0-D3(BJ) against ωB97M-V": {"on_each_member's_sign": {"agree": 4, "disagree": 0}, "on_each_pair's_order": {"agree": 6, "disagree": 0}, "mean_difference": -0.192, "mean_absolute_difference_as_percent_of_the_mean_size": 10.7, "mean_absolute_difference_in_changes_between_members_as_percent_of_their_mean_size": 15.4}, "r²SCAN-D4 against ωB97M-V": {"on_each_member's_sign": {"agree": 4, "disagree": 0}, "on_each_pair's_order": {"agree": 6, "disagree": 0}, "mean_difference": -0.23, "mean_absolute_difference_as_percent_of_the_mean_size": 12.7, "mean_absolute_difference_in_changes_between_members_as_percent_of_their_mean_size": 16.9}, "B2GP-PLYP-D3(BJ) against ωB97M-V": {"on_each_member's_sign": {"agree": 4, "disagree": 0}, "on_each_pair's_order": {"agree": 6, "disagree": 0}, "mean_difference": -0.225, "mean_absolute_difference_as_percent_of_the_mean_size": 12.4, "mean_absolute_difference_in_changes_between_members_as_percent_of_their_mean_size": 33.2}, "CCSD(T) against ωB97M-V": {"on_each_member's_sign": {"agree": 4, "disagree": 0}, "on_each_pair's_order": {"agree": 5, "disagree": 0, "too_close_to_tell": 1}, "mean_difference": -0.0725, "mean_absolute_difference_as_percent_of_the_mean_size": 8.2, "mean_absolute_difference_in_changes_between_members_as_percent_of_their_mean_size": 40.8}}}, {"quantity": "the peak of the total cross section for ionisation by electrons, in Å²", "methods_and_checks": ["The binary-encounter-Bethe (BEB) model, on PySCF's Hartree–Fock orbitals with its threshold moved to DFT's ionisation energy, or on G₀W₀'s levels from ωB97X-D3(BJ). Both have core potentials beyond Ne. On 1 measured peak cross section of a transition metal's compound, BEB on Hartree–Fock's levels is off by 0.30 Å² (2.0%), but that is too few to judge."], "members": [{"member": "ZrI", "note": "The doublet of ZrI lies too close to its quartet to be sure of its spin.", "BEB on Hartree–Fock's levels": 13.0, "BEB on G₀W₀'s levels": 13.4}, {"member": "ZrI2", "BEB on Hartree–Fock's levels": 15.6, "BEB on G₀W₀'s levels": 17.1}, {"member": "ZrI3", "BEB on Hartree–Fock's levels": 19.6, "BEB on G₀W₀'s levels": 21.5}, {"member": "ZrI4", "BEB on Hartree–Fock's levels": 24.3, "BEB on G₀W₀'s levels": 26.6}], "agreement": {"BEB on G₀W₀'s levels against BEB on Hartree–Fock's levels": {"on_each_member's_sign": {"agree": 4, "disagree": 0}, "on_each_pair's_order": {"agree": 6, "disagree": 0}, "mean_difference": 1.53, "mean_absolute_difference_as_percent_of_the_mean_size": 8.4, "mean_absolute_difference_in_changes_between_members_as_percent_of_their_mean_size": 16.1}}}, {"quantity": "the mean static electronic polarisability, in Å³", "methods_and_checks": ["ωB97M-V without its VV10 term, in PySCF, with all electrons in x2c-TZVPPall and diffuse functions. The polarisability is the electronic part alone, from the dipole in small static fields. The check that follows covers only the members that are marked as within it. On 16 measured polarisabilities (of hydrides, halides, three metallocenes and OsO4), ωB97M-V is off by a mean of 0.31 Å³ (3.6%), which passes the limit of 6% that was set beforehand, as do its trends."], "members": [{"member": "ZrI", "note": "The doublet of ZrI lies too close to its quartet to be sure of its spin.", "ωB97M-V": 20.6}, {"member": "ZrI2", "ωB97M-V": 19.2}, {"member": "ZrI3", "ωB97M-V": 22.5}, {"member": "ZrI4", "ωB97M-V": 27.4}]}]}